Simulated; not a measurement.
{"material": "amorphous SiO₂/largely crystalline HfO₂ with an oxide layer of 50% Gd and 50% Zr", "family": "dipole layers between amorphous silica and largely crystalline hafnia", "design": {"dopant": "Gd", "codopant": "Zr", "share": 50}, "added_cations_1e14_per_cm2": {"Gd": 3.63, "Zr": 3.63}, "method": "Learned potentials made this structure. NEP89 quenched the two films, and PET-MAD relaxed them, and then, with every mass set to 25 u, melted the middle of the stack at 5000 K, held it at 3200 K for 4.5 ps, cooled it to 1400 K in 9 ps and then to 100 K, and relaxed it. r²SCAN in VASP at 420 eV (PAW, Γ point, dipole correction) then relaxed it for up to 12 steps, towards 0.12 eV/Å. Atoms tagged 0 stayed where the potentials put them, and those tagged 2 moved as one body. A threshold shift is the vacuum step of a blank, which is the same stack with a layer of HfO₂, less this stack's. The learned potential is poor for open 4f shells, so it melted Y in place of Gd, and only the DFT relaxation tells the two apart. There Gd is trivalent, with its 4f electrons held in the core, so their levels are left out of the gap. Our DFT code has no PAW file of Eu, Gd or Yb with 4f in the core, so VASP calculated these cells. The undoped ones are our DFT code's.", "check_against_measurements": "This method missed its check: for six elements, differences between mean shifts were 0.32 V off, where 0.25 was allowed and predicting no change gives 0.44. That supports a large change's direction, and not its size. The other quantities are unchecked. Measured with Gd alone, in other stacks: about −0.35 V from a cap of unknown dose, though +0.11 V without the gate's silicon overlayer (Caraveo-Frescas et al., Applied Physics Letters, 2012). No measured shift was compared for Zr.", "limits": "There is no silicon channel, gate metal or fixed charge, and the layer was put at the interface by hand. The potentials have no explicit long-range electrostatics. PET-MAD's energies favour large dipoles more than r²SCAN's do, so it probably exaggerates differences between layers. The slab's free faces can set its gap. The melt's height is fixed by an assumed volume for each oxide, which the added thickness mostly repeats.", "note": "This is one small glass. Its step scatters from glass to glass by 0.6 to 1.2 V, depending on the layer, so only the mean of many is a prediction. A state's shares are of its weight inside VASP's PAW spheres, and another division would give other shares.", "zero_of_the_shifts": "The blank only adds HfO₂ to HfO₂, which should shift nothing, yet its vacuum step lies 0.26 ± 0.05 V from that of the stack with no layer, for an unknown cause. So the zero of these shifts is unsure by about that much, and those from the blank were mostly more negative than the measured ones. This layer's mean shift is negative from the blank and positive from the stack with no layer, so the calculation doesn't show which way it moves a threshold.", "threshold_shift_of_all_cells_V": {"mean": -0.202, "standard_error": 0.063, "cells": 128, "mean_from_the_stack_with_no_layer": 0.063}, "r2SCAN": {"vacuum_step_hafnia_less_silica_eV": -2.5, "slab_gap_eV": 3.735, "highest_filled_state_shares": {"O": 0.9, "Si": 0.01, "Hf": 0.0, "Zr": 0.0, "Gd": 0.09}, "lowest_empty_state_shares": {"O": 0.15, "Si": 0.0, "Hf": 0.18, "Zr": 0.07, "Gd": 0.6}, "threshold_shift_V": 0.855, "largest_force_left_eV_per_angstrom": 0.076, "dopants": {"Gd": {"effective_coordination_number": 4.31, "oxygen_bond_angstrom": 2.233, "share_of_its_oxygens_on_Si": 0.41, "share_of_its_oxygens_on_Hf": 0.59}, "Zr": {"effective_coordination_number": 5.44, "oxygen_bond_angstrom": 2.105, "share_of_its_oxygens_on_Si": 0.16, "share_of_its_oxygens_on_Hf": 0.74}}, "Si_O_Si_bridges": 43, "oxygens_on_one_Si": 10, "O_O_bonds": 0}, "structure_from_the_learned_potentials": {"cell_angstrom": [10.5, 10.5, 29.0], "elements": "O Si Si O O Si Si O O Si O O Si O O O O O Si O O O O O O O O O Si O O Si O O O Si Si O O O Si O O O Si O O Si O O Si Si Si O Si O O O O Si O O Si Si Si O Si Si O O O O O O Hf O Hf Hf O O O O Hf Hf O Hf O O O O O O Hf Hf O O Hf Hf O O Hf O O Hf Hf O O O O Hf Hf O O Hf O O Hf O O O O O Hf O O Hf O Hf O Hf O O O O Hf O O O Hf O O O O Hf O O Zr O O O O O Gd O Gd Zr Zr O O O O Zr O O Gd Gd", "tags": "0111010000010110100011110101010100000000111101111010001110010101110110011122112221212211122212112211221222211112112111221212121112222212112211211111111111111111111111", "positions_angstrom": [[0.079, 10.281, 7.54], [9.703, 3.701, 10.419], [8.848, 6.359, 11.954], [0.669, 3.788, 9.684], [1.404, 2.57, 7.336], [7.025, 2.984, 9.009], [5.028, 10.358, 6.904], [2.867, 2.865, 5.226], [10.083, 4.404, 7.56], [9.795, 4.608, 5.948], [2.537, 8.238, 8.308], [8.575, 3.144, 9.408], [1.362, 2.436, 5.715], [8.555, 9.815, 12.176], [4.353, 0.613, 10.865], [9.0, 10.304, 5.381], [7.959, 7.465, 11.156], [5.268, 10.115, 8.483], [1.043, 3.939, 8.136], [8.203, 4.44, 5.597], [8.6, 9.361, 9.4], [5.151, 5.488, 11.848], [1.981, 1.612, 10.832], [0.709, 8.717, 10.229], [4.459, 1.349, 6.601], [10.067, 2.632, 11.592], [0.972, 0.906, 5.324], [2.326, 7.731, 12.287], [0.024, 10.211, 5.902], [4.476, 6.657, 16.324], [4.045, 9.175, 6.371], [3.446, 1.814, 11.504], [6.815, 3.069, 7.38], [0.403, 8.743, 5.381], [2.076, 5.134, 7.741], [9.358, 0.05, 8.592], [3.682, 5.298, 7.963], [0.218, 3.483, 5.188], [10.279, 6.094, 5.498], [7.656, 1.917, 5.261], [4.888, 4.554, 10.593], [0.424, 0.278, 12.362], [5.432, 8.229, 14.13], [8.345, 3.5, 16.145], [0.621, 7.326, 6.121], [3.986, 5.396, 9.525], [6.225, 4.164, 9.755], [5.616, 0.258, 9.935], [6.411, 9.598, 10.748], [2.228, 7.192, 5.911], [9.642, 10.342, 13.257], [4.264, 2.882, 6.072], [7.805, 0.562, 6.126], [8.265, 0.832, 7.671], [0.428, 1.314, 11.105], [6.489, 1.586, 9.639], [9.145, 5.073, 11.031], [6.435, 10.212, 6.122], [4.238, 3.925, 7.329], [1.072, 7.504, 11.355], [4.31, 6.599, 7.209], [1.331, 6.481, 10.057], [3.308, 7.849, 6.92], [4.441, 5.195, 15.576], [1.16, 7.721, 8.983], [10.126, 0.87, 9.763], [7.058, 3.302, 5.809], [7.931, 9.06, 10.873], [7.117, 5.344, 18.1], [5.545, 3.432, 5.192], [0.199, 7.421, 7.706], [8.102, 5.884, 13.317], [9.789, 7.248, 20.12], [5.951, 4.682, 15.221], [4.242, 3.762, 22.286], [0.36, 3.765, 23.761], [5.796, 8.954, 19.676], [8.455, 3.762, 18.46], [5.658, 5.517, 21.804], [3.128, 5.512, 21.998], [2.802, 0.261, 23.809], [9.181, 1.193, 14.084], [6.906, 2.011, 23.387], [2.994, 7.323, 17.794], [8.379, 5.512, 21.999], [6.907, 9.011, 23.387], [4.724, 2.257, 18.262], [1.963, 9.314, 17.86], [1.639, 7.445, 16.2], [8.051, 7.26, 23.811], [5.611, 3.765, 23.759], [5.655, 2.015, 21.801], [3.273, 3.802, 18.516], [1.657, 9.01, 23.388], [9.858, 2.115, 18.082], [9.752, 3.754, 20.11], [1.657, 5.511, 23.389], [4.243, 7.262, 22.288], [7.209, 9.063, 18.034], [3.885, 3.809, 16.345], [1.656, 2.011, 23.387], [0.361, 0.265, 23.76], [4.509, 3.758, 20.204], [9.494, 3.762, 22.287], [9.493, 7.264, 22.287], [0.36, 7.266, 23.763], [0.406, 2.016, 21.803], [4.19, 5.612, 18.503], [9.663, 5.476, 18.173], [8.037, 5.444, 15.208], [5.772, 5.548, 19.724], [3.129, 9.011, 21.999], [1.786, 7.236, 19.471], [0.57, 5.533, 19.638], [8.052, 0.261, 23.809], [1.761, 3.824, 19.879], [8.474, 0.178, 18.435], [4.486, 8.875, 17.973], [2.801, 7.259, 23.811], [3.128, 2.014, 21.998], [1.809, 0.276, 19.851], [8.378, 9.013, 21.999], [3.334, 0.342, 18.258], [2.803, 3.761, 23.812], [1.834, 5.258, 17.671], [9.492, 0.263, 22.286], [4.487, 0.23, 19.978], [5.994, 1.979, 19.793], [7.026, 0.214, 19.95], [4.242, 0.263, 22.286], [5.61, 0.266, 23.76], [0.408, 5.516, 21.804], [8.379, 2.013, 21.997], [5.61, 7.265, 23.762], [0.705, 9.017, 19.655], [0.407, 9.015, 21.803], [4.589, 7.348, 20.225], [2.169, 2.036, 18.061], [6.907, 5.511, 23.388], [5.657, 9.015, 21.804], [7.744, 7.122, 16.255], [7.041, 7.247, 19.816], [8.053, 3.761, 23.811], [0.718, 2.016, 19.639], [9.874, 8.791, 18.057], [10.073, 9.192, 14.339], [8.37, 7.154, 18.326], [4.274, 0.817, 16.265], [7.058, 3.69, 19.942], [0.953, 3.296, 15.45], [10.013, 5.714, 15.265], [3.228, 5.447, 14.49], [4.207, 7.017, 12.923], [9.116, 0.144, 16.509], [2.683, 1.892, 15.092], [9.849, 1.954, 15.792], [1.323, 5.35, 15.672], [7.268, 1.906, 18.015], [3.37, 1.803, 13.122], [4.077, 3.208, 10.985], [10.299, 7.045, 12.255], [0.346, 9.26, 16.154], [1.083, 0.562, 15.754], [9.781, 0.212, 20.02], [5.824, 2.48, 16.393], [5.886, 8.404, 16.074]]}, "structure_after_r2SCAN": {"cell_angstrom": [10.5, 10.5, 29.0], "elements": "O Si Si O O Si Si O O Si O O Si O O O O O Si O O O O O O O O O Si O O Si O O O Si Si O O O Si O O O Si O O Si O O Si Si Si O Si O O O O Si O O Si Si Si O Si Si O O O O O O Hf O Hf Hf O O O O Hf Hf O Hf O O O O O O Hf Hf O O Hf Hf O O Hf O O Hf Hf O O O O Hf Hf O O Hf O O Hf O O O O O Hf O O Hf O Hf O Hf O O O O Hf O O O Hf O O O O Hf O O Zr O O O O O Gd O Gd Zr Zr O O O O Zr O O Gd Gd", "tags": "0111010000010110100011110101010100000000111101111010001110010101110110011122112221212211122212112211221222211112112111221212121112222212112211211111111111111111111111", "positions_angstrom": [[0.079, 10.281, 7.54], [9.713, 3.686, 10.399], [8.787, 6.357, 11.85], [0.684, 3.782, 9.685], [1.404, 2.57, 7.336], [7.041, 2.969, 8.996], [5.028, 10.358, 6.904], [2.867, 2.865, 5.226], [10.083, 4.404, 7.56], [9.795, 4.608, 5.948], [2.537, 8.238, 8.308], [8.59, 3.107, 9.402], [1.362, 2.436, 5.715], [8.515, 9.746, 12.089], [4.324, 0.59, 10.804], [9.0, 10.304, 5.381], [7.865, 7.414, 11.03], [5.268, 10.115, 8.483], [1.043, 3.939, 8.136], [8.203, 4.44, 5.597], [8.575, 9.349, 9.355], [5.173, 5.416, 11.848], [1.963, 1.61, 10.801], [0.675, 8.752, 10.188], [4.459, 1.349, 6.601], [10.081, 2.635, 11.596], [0.972, 0.906, 5.324], [2.216, 7.825, 12.318], [0.024, 10.211, 5.902], [4.57, 6.609, 16.053], [4.045, 9.175, 6.371], [3.448, 1.816, 11.404], [6.815, 3.069, 7.38], [0.403, 8.743, 5.381], [2.076, 5.134, 7.741], [9.358, 0.05, 8.592], [3.682, 5.298, 7.963], [0.218, 3.483, 5.188], [10.279, 6.094, 5.498], [7.656, 1.917, 5.261], [4.907, 4.538, 10.554], [0.402, 0.237, 12.302], [5.431, 8.327, 13.884], [8.444, 3.439, 15.959], [0.621, 7.326, 6.121], [4.014, 5.43, 9.521], [6.255, 4.161, 9.738], [5.614, 0.258, 9.914], [6.364, 9.574, 10.728], [2.228, 7.192, 5.911], [9.6, 10.277, 13.152], [4.264, 2.882, 6.072], [7.805, 0.562, 6.126], [8.265, 0.832, 7.671], [0.418, 1.309, 11.083], [6.501, 1.579, 9.651], [9.15, 5.066, 10.973], [6.435, 10.212, 6.122], [4.238, 3.925, 7.329], [1.003, 7.563, 11.336], [4.31, 6.599, 7.209], [1.336, 6.515, 10.078], [3.308, 7.849, 6.92], [4.531, 5.133, 15.318], [1.157, 7.733, 8.974], [10.099, 0.878, 9.763], [7.058, 3.302, 5.809], [7.875, 9.015, 10.79], [7.279, 5.274, 17.848], [5.545, 3.432, 5.192], [0.199, 7.421, 7.706], [8.038, 5.88, 13.204], [9.954, 7.162, 19.87], [6.055, 4.622, 15.015], [4.423, 3.69, 22.008], [0.541, 3.692, 23.482], [5.956, 8.88, 19.426], [8.614, 3.701, 18.227], [5.838, 5.444, 21.525], [3.308, 5.439, 21.72], [2.982, 0.188, 23.53], [9.116, 1.118, 13.972], [7.086, 1.939, 23.108], [3.128, 7.242, 17.541], [8.56, 5.44, 21.72], [7.087, 8.938, 23.108], [4.9, 2.233, 17.996], [2.13, 9.234, 17.62], [1.714, 7.36, 16.007], [8.232, 7.188, 23.532], [5.792, 3.692, 23.48], [5.835, 1.942, 21.523], [3.433, 3.736, 18.256], [1.838, 8.937, 23.11], [10.023, 2.074, 17.855], [9.917, 3.698, 19.855], [1.837, 5.438, 23.11], [4.424, 7.19, 22.009], [7.367, 9.013, 17.842], [4.004, 3.738, 16.107], [1.837, 1.939, 23.108], [0.541, 0.192, 23.481], [4.671, 3.686, 19.942], [9.674, 3.69, 22.008], [9.673, 7.191, 22.008], [0.54, 7.194, 23.484], [0.586, 1.943, 21.524], [4.359, 5.536, 18.243], [9.824, 5.406, 17.913], [8.12, 5.386, 15.056], [5.935, 5.474, 19.455], [3.31, 8.938, 21.72], [1.937, 7.163, 19.222], [0.733, 5.457, 19.366], [8.232, 0.188, 23.531], [1.917, 3.744, 19.606], [8.613, 0.111, 18.246], [4.631, 8.782, 17.759], [2.982, 7.186, 23.533], [3.309, 1.941, 21.719], [1.971, 0.204, 19.594], [8.559, 8.94, 21.72], [3.508, 0.237, 18.006], [2.983, 3.689, 23.534], [1.994, 5.196, 17.442], [9.673, 0.19, 22.007], [4.658, 0.169, 19.712], [6.15, 1.921, 19.524], [7.178, 0.157, 19.738], [4.422, 0.19, 22.007], [5.79, 0.194, 23.481], [0.588, 5.444, 21.526], [8.559, 1.941, 21.718], [5.79, 7.193, 23.484], [0.883, 8.946, 19.4], [0.587, 8.943, 21.524], [4.754, 7.272, 19.966], [2.353, 1.946, 17.802], [7.088, 5.438, 23.11], [5.838, 8.943, 21.525], [7.87, 7.091, 16.05], [7.186, 7.17, 19.569], [8.233, 3.688, 23.532], [0.899, 1.944, 19.374], [10.028, 8.715, 17.848], [10.033, 9.105, 14.204], [8.521, 7.097, 18.091], [4.448, 0.664, 16.097], [7.216, 3.627, 19.686], [1.036, 3.237, 15.301], [10.086, 5.618, 15.006], [3.284, 5.384, 14.27], [4.202, 7.11, 12.683], [9.247, 0.078, 16.35], [2.795, 1.836, 14.989], [9.943, 1.894, 15.608], [1.406, 5.295, 15.433], [7.439, 1.828, 17.804], [3.454, 1.81, 13.015], [4.063, 3.191, 10.845], [10.195, 7.102, 12.172], [0.441, 9.176, 15.937], [1.156, 0.482, 15.508], [9.959, 0.148, 19.779], [6.005, 2.418, 16.113], [6.006, 8.416, 15.818]]}, "run_times": ["melt and quench of 2 cells with the learned potential PET-MAD, 64 runs (166 atoms): 2,068 to 4,930 s each on 4 vCPUs (AMD EPYC, Intel Xeon).", "r²SCAN relaxation in VASP, 128 runs (166 atoms): 1,004 to 11,550 s each on 16 vCPUs (AMD EPYC, Intel Xeon).", "HSE06 single point in VASP, 4 runs (166 atoms): 1,607 to 2,056 s each on 16 vCPUs (AMD EPYC, Intel Xeon)."]}